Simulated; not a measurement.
{"formula": "Fe3Al8", "space_group": "C2/c", "property": "electric field gradients and quadrupole couplings", "method": {"name": "r²SCAN", "program": "dft", "known_error": "In our tests on 74 crystals, none a known magnet or with a U, 83 quadrupole couplings lay typically 10% from the measured ones, but small ones can be far off, and in four salts with nearly degenerate d orbitals Fe's Mössbauer splittings were mostly 1.6 to 3 times too large."}, "notes": ["The gradients are for atoms at rest. Vzz is the tensor's principal value of largest size. A coupling is the size of eQVzz/h, for the isotope's tabulated quadrupole moment Q (Stone, IAEA, INDC(NDS)-0833, 2021). A site's number counts its element's sites in the structure's order.", "The gradients are those of the magnetic state, whose order, uneven filling of the orbitals or slight distortion can give a site a gradient or an asymmetry that the structure's symmetry forbids. Where it makes a site's atoms differ, the largest is given. An NQR line leaves out the hyperfine field of that order, which would split it.", "The remaining notes are on the crystal's structure and ground state.", "r²SCAN puts the magnetic metals Cr, Fe and Co too low in energy beside many of their compounds, so one that has been made can seem unstable, most of all where that element is among its competing phases.", "r²SCAN can give a metal moments that are too large, or that the real one lacks, and can choose the wrong order."], "caution": "Some of these results are doubtful; see the notes after them.", "structure": {"cell": {"a": 11.227, "b": 6.391, "c": 8.587, "beta": 104.7}, "sites": [["Fe", "4e", 0, 0.0783, 0.25], ["Fe", "8f", 0.1758, 0.4278, 0.4248], ["Al", "8f", 0.0602, 0.4268, 0.1384], ["Al", "8f", 0.0968, 0.1292, 0.5473], ["Al", "8f", 0.1292, 0.2146, 0.894], ["Al", "8f", 0.2234, 0.1148, 0.2805]], "relaxed_in": "r²SCAN", "starting_structure": "a calculated one from the Open Quantum Materials Database"}, "values": {"sites": {"Fe1": {"Vzz_1e21_V_per_m2": 2.57, "asymmetry": 0.41}, "Fe2": {"Vzz_1e21_V_per_m2": 3.08, "asymmetry": 0.47}, "Al1": {"Vzz_1e21_V_per_m2": 2.92, "asymmetry": 0.25, "Vzz_axis": "at 80° to its shortest bond (to Fe)", "isotope": "27Al", "quadrupole_coupling_size_MHz": 10.3, "highest_NQR_line_MHz": 3.07}, "Al2": {"Vzz_1e21_V_per_m2": 2.08, "asymmetry": 0.58, "Vzz_axis": "towards a neighbouring Al", "isotope": "27Al", "quadrupole_coupling_size_MHz": 7.38, "highest_NQR_line_MHz": 2.09}, "Al3": {"Vzz_1e21_V_per_m2": -4.66, "asymmetry": 0.13, "Vzz_axis": "towards a neighbouring Fe", "isotope": "27Al", "quadrupole_coupling_size_MHz": 16.5, "highest_NQR_line_MHz": 4.94}, "Al4": {"Vzz_1e21_V_per_m2": 2.37, "asymmetry": 0.37, "Vzz_axis": "at 74° to its shortest bond (to Fe)", "isotope": "27Al", "quadrupole_coupling_size_MHz": 8.42, "highest_NQR_line_MHz": 2.46}}}, "ground_state": {"method": "r²SCAN", "program": "dft", "energy_above_hull_meV_per_atom": 10, "magnetic_order": "antiferromagnetic"}, "notes_on_the_results": {"notes": ["By Löwdin's projections, Al1's p orbital along the axis of Vzz holds 0.65 electrons, and the two across it 0.81 each on average; Al3's p orbital along the axis of Vzz holds 0.84 electrons, and the two across it 0.64 each on average; Al4's p orbital along the axis of Vzz holds 0.67 electrons, and the two across it 0.80 each on average. These counts move charge from anions to cations, so they compare only between sites with like neighbours, and to about 0.03 electron. In our tests an imbalance of under 0.2 electron followed the gradient poorly.", "At Fe1 and Fe2, a coarser mesh of k-points may change the gradient by up to a quarter, or by 0.04 × 10²¹ V/m² where it is small.", "The remaining notes are on the crystal's structure and ground state.", "Against the structure on which the magnetic orders were first compared, the lowest one's relaxation shifts atoms by up to 0.05 Å."]}, "run_times": {"this_property": ["r²SCAN single point with electric field gradients, 2 runs (44 atoms, spin-polarised): 68 s (96 k-points) and 2.1 min (200 k-points) on 16 vCPUs (AMD EPYC).", "r²SCAN single point (44 atoms, 160 k-points, spin-polarised): 2.4 min on 16 vCPUs (AMD EPYC).", "Together these used 90 vCPU-minutes."]}}